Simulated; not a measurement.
{"case": "Te in place of As or P at the interface of In₀.₅Al₀.₅As on InP(001)", "method": "The results below are calculated by density functional theory, and not measured. Each follows the name of its functional. The learned potential PET-MAD relaxed 72 starting structures. From its lowest and displacements of the best, r²SCAN in our DFT code (PAW, 500 eV, Gaussian smearing of 0.1 eV) relaxed 18 to 0.02 eV/Å on a shifted 3×3 k-mesh, and gave the listed sites' values on 7×7. The cell keeps the clean superlattice's size. HSE06, also in our DFT code, ran on the whole cell at r²SCAN's structures. Its value is its difference from r²SCAN on 2×2, added to r²SCAN's. Taking that on 2×2 with another shift instead moves the energies and shifts that are given by up to 0.01 eV. Band edges are the bulk crystal's in the same functional, placed in the cell by the potential at its atoms. For the lower density, only each region's lowest site, and any undistorted rival of a distorted one, were relaxed again by r²SCAN in a wider cell, with spin where they had it and values on 4×4. The meshes leave a change of under about 0.03 eV between the densities unresolved. A site has spin only where a moment is given. Nothing has spin–orbit coupling.", "check_against_measurements": "Eight partition energies, of B, P and As between Si or Ge and SiGe and of Be and Zn at junctions on GaAs and InP, were compared with values worked out from measured concentrations, after scaling to the measured alloy where that differed. r²SCAN had the preferred side right in all eight and missed them by 0.05 eV (root mean square), and HSE06 by 0.07 eV, against 0.12 eV for guessing no preference. Arsenic was tested only against Ge, and the values on Si are means over two ordered alloys, of which that with 25% Ge gave P no preference. No measurement tested the segregation energies to the interface itself, the shifts, the offsets, any interstitial, any other dopant or host, or any other sort of junction.", "numerical_checks": "In 13 cases at such junctions, r²SCAN single points in VASP came within 0.02 eV of our DFT code's for one segregation energy each and any shift, and a finer k-mesh moved those by up to 0.02 eV. A longer search found no lower site for that energy. In eight more, with Li, Na, Cu, Br, Tl, Pb, Sc and Cd, r²SCAN in VASP came within 0.03 eV.", "limits": "This is one ordered interface at 0 K, with one dopant atom in each cell. It has no steps, dislocations, vacancies, clusters or second phases, which can dominate a real sample, and nothing tests whether so much of the dopant would dissolve.", "interface": "Calculated figures here are r²SCAN's, unless another method is named. The cell is a coherent (001) superlattice of 28 Å of InP and 31 Å of In₀.₅Al₀.₅As, in the zinc-blende structure, at r²SCAN's lattice constant of InP (a = 5.907 Å). The In₀.₅Al₀.₅As is stretched by 0.4% in the plane. The In₀.₅Al₀.₅As is an ordered stand-in for the random alloy, in which every As has two In and two Al neighbours. Its cations have the CuAu order, along an axis in the interface's plane. At both interfaces the InP ends in In, which bonds to As. The atoms and the period were relaxed in r²SCAN from the ideal lattice's sites. No intermixed or stepped interface was tried, and there are no dislocations.", "definitions": "The segregation energy is that of the cell with Te on the lowest site found at the interface, less that with it on the lowest found in one side's interior, both in place of As or P. It is negative where the dopant prefers the interface, which reaches from about 5.4 Å under the boundary to 3.0 Å over it. The boundary is the height at which InP, below, meets In₀.₅Al₀.₅As. The energies in sites count from that lowest site at the interface. Every cell is neutral and has one dopant, so in an interior too the dopants form a sheet. Its carriers can pass to the other side, 1 to 2 nm away, so that reference isn't a bulk crystal's at a set Fermi level. The shift is the rise that the dopant gives to the bands of In₀.₅Al₀.₅As against those of InP, from the electrostatic potential at each side's deep atoms, followed along its slope to the boundary. Only one of the cell's two interfaces is doped. An offset is the edge of In₀.₅Al₀.₅As less that of InP. Sites that replace different atoms are compared at the chemical potentials that the crystals InP, InAs and AlAs set. It wasn't tried in place of In or Al or as an interstitial, where it may lie lower.", "dopant_density_in_1e14_per_cm2": 1.43, "segregation_energy_eV": {"from the interior of InP": {"r2SCAN": 0.0, "HSE06": -0.01}, "from the interior of In₀.₅Al₀.₅As": {"r2SCAN": -0.11, "HSE06": -0.08}}, "band_offset_shift_eV": {"r2SCAN": null, "HSE06": null}, "lowest_site_at_the_interface": {"relaxed_in": "r2SCAN", "place": "the fourth atomic layer of InP", "sort": "in place of P", "height_over_the_boundary_A": -5.2, "neighbours": "4 In at 2.87 to 2.88 Å", "replaces_atom": 61}, "partition_energy_eV": {"inside In₀.₅Al₀.₅As less inside InP": {"r2SCAN": 0.11, "HSE06": 0.07}}, "band_offsets_eV": {"r2SCAN": {"clean": {"valence": 0.15, "conduction": 0.27}}, "HSE06": {"clean": {"valence": 0.19, "conduction": 0.25}}}, "at_a_lower_density_in_r2SCAN": {"dopant_density_in_1e14_per_cm2": 0.72, "segregation_energy_eV": {"from the interior of InP": 0.01, "from the interior of In₀.₅Al₀.₅As": -0.14}, "band_offset_shift_eV": null, "neighbours_at_the_interface": "4 In at 2.86 to 2.87 Å"}, "sites": [{"relaxed_in": "r2SCAN", "place": "the interior of InP", "sort": "in place of P", "height_over_the_boundary_A": -14.1, "neighbours": "4 In at 2.87 Å", "replaces_atom": 37, "counts_as_the_interface": false, "energy_eV": {"r2SCAN": 0.0, "HSE06": 0.01}}, {"relaxed_in": "r2SCAN", "place": "the sixth atomic layer of InP", "sort": "in place of P", "height_over_the_boundary_A": -8.2, "neighbours": "4 In at 2.87 Å", "replaces_atom": 53, "counts_as_the_interface": false, "energy_eV": {"r2SCAN": 0.0}}, {"relaxed_in": "r2SCAN", "place": "the fourth atomic layer of InP", "sort": "in place of P", "height_over_the_boundary_A": -5.2, "neighbours": "4 In at 2.87 to 2.88 Å", "replaces_atom": 61, "counts_as_the_interface": true, "energy_eV": {"r2SCAN": 0.0, "HSE06": 0.0}, "band_offset_shift_eV": {"r2SCAN": null, "HSE06": null}}, {"relaxed_in": "r2SCAN", "place": "the second atomic layer of InP", "sort": "in place of P", "height_over_the_boundary_A": -2.3, "neighbours": "4 In at 2.86 to 2.88 Å", "replaces_atom": 69, "counts_as_the_interface": true, "energy_eV": {"r2SCAN": 0.0, "HSE06": 0.0}, "band_offset_shift_eV": {"r2SCAN": null, "HSE06": null}}, {"relaxed_in": "r2SCAN", "place": "the first atomic layer of In₀.₅Al₀.₅As", "sort": "in place of As", "height_over_the_boundary_A": 0.8, "neighbours": "1 Al at 2.70 Å and 3 In at 2.88 to 2.90 Å", "replaces_atom": 77, "counts_as_the_interface": true, "energy_eV": {"r2SCAN": 0.05}, "band_offset_shift_eV": {"r2SCAN": null}}, {"relaxed_in": "r2SCAN", "place": "the interior of In₀.₅Al₀.₅As", "sort": "in place of As", "height_over_the_boundary_A": 15.4, "neighbours": "2 Al at 2.72 to 2.73 Å and 2 In at 2.89 to 2.90 Å", "replaces_atom": 117, "counts_as_the_interface": false, "energy_eV": {"r2SCAN": 0.11, "HSE06": 0.08}}], "change_in_an_electrons_potential_energy": {"about": "In r²SCAN, with the dopant on that lowest site: the median over the other atoms in slices of 4 Å, against the deep atoms of InP.", "height_over_the_boundary_A": [-26, -22, -19, -14, -10, -6, -2, 2, 6, 10, 14, 18, 22, 26, 29], "eV": [0.16, 0.14, 0.09, 0.0, -0.17, -0.33, -0.26, -0.07, 0.0, 0.05, 0.09, 0.12, 0.14, 0.16, 0.17]}, "why_null": ["For r²SCAN's shift, HSE06's shift, the lower density's shift and a shift in sites: the doped cell has a partly filled band or bent bands, so that the shift depends on where it's read."], "structures": {"about": "Cartesian positions in Å, both relaxed in r²SCAN. The doped one has the lowest site at the interface, and began from PET-MAD's relaxed structure. Atoms count from 1.", "cell": [[8.3534, 0.0, 0.0], [0.0, 8.3534, 0.0], [0.0, 0.0, 59.0332]], "boundary_z": 28.12, "clean": ["In 0.000 0.000 0.766", "In 4.176 4.177 0.767", "In 4.176 0.000 0.718", "In 0.000 4.177 0.719", "P 2.099 0.019 2.221", "P 6.276 4.196 2.221", "P 6.253 -0.020 2.221", "P 2.077 4.157 2.221", "In 2.088 2.088 3.719", "In 6.265 6.265 3.718", "In 2.088 6.265 3.680", "In 6.264 2.088 3.680", "P 4.185 2.090 5.176", "P 0.009 6.267 5.176", "P 4.167 6.262 5.176", "P -0.010 2.085 5.176", "In 0.000 -0.001 6.655", "In 4.176 4.176 6.655", "In 4.176 -0.001 6.650", "In 0.000 4.176 6.650", "P 2.089 0.001 8.129", "P 6.266 4.178 8.129", "P 6.264 -0.003 8.129", "P 2.087 4.174 8.129", "In 2.088 2.087 9.608", "In 6.265 6.264 9.608", "In 2.088 6.264 9.604", "In 6.265 2.088 9.604", "P 4.177 2.088 11.083", "P 0.001 6.264 11.083", "P 4.176 6.264 11.083", "P -0.001 2.087 11.083", "In 0.000 -0.001 12.560", "In 4.176 4.176 12.560", "In 4.176 -0.001 12.559", "In 0.000 4.176 12.560", "P 2.088 -0.001 14.036", "P 6.265 4.176 14.036", "P 6.265 -0.001 14.036", "P 2.088 4.176 14.036", "In 2.088 2.087 15.513", "In 6.265 6.264 15.513", "In 2.088 6.264 15.513", "In 6.265 2.087 15.513", "P 4.176 2.086 16.990", "P -0.001 6.263 16.990", "P 4.177 6.265 16.990", "P 0.000 2.088 16.990", "In 0.000 -0.001 18.464", "In 4.176 4.176 18.464", "In 4.176 -0.001 18.468", "In 0.000 4.176 18.468", "P 2.086 -0.002 19.943", "P 6.263 4.175 19.943", "P 6.267 0.000 19.943", "P 2.090 4.177 19.943", "In 2.088 2.088 21.418", "In 6.264 6.264 21.417", "In 2.088 6.264 21.422", "In 6.265 2.088 21.422", "P 4.174 2.079 22.897", "P -0.003 6.255 22.897", "P 4.179 6.274 22.897", "P 0.002 2.097 22.897", "In -0.001 0.000 24.354", "In 4.176 4.176 24.354", "In 4.176 0.000 24.392", "In -0.001 4.176 24.392", "P 2.068 -0.012 25.852", "P 6.245 4.165 25.852", "P 6.284 0.011 25.852", "P 2.107 4.188 25.852", "In 2.088 2.088 27.306", "In 6.265 6.265 27.306", "In 2.088 6.265 27.354", "In 6.265 2.089 27.354", "As 4.153 1.977 28.913", "As -0.024 6.154 28.913", "As 4.200 6.378 28.913", "As 0.023 2.201 28.913", "In -0.002 0.001 30.344", "In 4.175 4.177 30.344", "Al 4.175 0.001 30.388", "Al -0.001 4.178 30.387", "As 2.166 -0.110 31.831", "As 6.343 4.067 31.831", "As 6.185 0.112 31.831", "As 2.008 4.288 31.831", "In 2.087 2.089 33.275", "In 6.264 6.266 33.275", "Al 2.087 6.266 33.315", "Al 6.264 2.090 33.315", "As 4.255 1.998 34.761", "As 0.078 6.175 34.761", "As 4.096 6.358 34.762", "As -0.080 2.182 34.761", "In -0.001 0.002 36.224", "In 4.175 4.178 36.224", "Al 4.176 0.001 36.229", "Al -0.001 4.178 36.229", "As 2.175 -0.090 37.692", "As 6.352 4.086 37.692", "As 6.176 0.093 37.692", "As 1.999 4.270 37.692", "In 2.087 2.089 39.155", "In 6.264 6.266 39.155", "Al 2.087 6.266 39.159", "Al 6.264 2.089 39.159", "As 4.264 2.000 40.622", "As 0.087 6.177 40.622", "As 4.087 6.356 40.622", "As -0.089 2.179 40.622", "In -0.001 0.001 42.087", "In 4.175 4.178 42.088", "Al 4.176 0.002 42.088", "Al -0.001 4.178 42.088", "As 2.177 -0.088 43.553", "As 6.353 4.088 43.553", "As 6.175 0.091 43.553", "As 1.998 4.267 43.553", "In 2.087 2.090 45.018", "In 6.264 6.266 45.018", "Al 2.087 6.266 45.018", "Al 6.264 2.089 45.018", "As 4.265 2.001 46.483", "As 0.089 6.177 46.483", "As 4.086 6.354 46.484", "As -0.090 2.177 46.484", "In -0.001 0.000 47.951", "In 4.176 4.177 47.951", "Al 4.176 0.001 47.947", "Al -0.001 4.177 47.947", "As 2.179 -0.087 49.414", "As 6.356 4.089 49.414", "As 6.173 0.089 49.414", "As 1.996 4.266 49.414", "In 2.088 2.089 50.882", "In 6.264 6.266 50.881", "Al 2.088 6.266 50.877", "Al 6.264 2.089 50.877", "As 4.268 2.009 52.344", "As 0.091 6.186 52.344", "As 4.085 6.345 52.344", "As -0.092 2.168 52.344", "In 0.000 0.000 53.831", "In 4.176 4.177 53.831", "Al 4.176 0.000 53.791", "Al -0.001 4.177 53.791", "As 2.198 -0.079 55.275", "As 6.375 4.098 55.275", "As 6.154 0.079 55.275", "As 1.977 4.256 55.275", "In 2.088 2.089 56.762", "In 6.265 6.265 56.762", "Al 2.088 6.265 56.719", "Al 6.265 2.088 56.719", "As 4.288 2.112 58.193", "As 0.112 6.289 58.193", "As 4.064 6.241 58.193", "As -0.112 2.065 58.193"], "doped": ["In -0.025 -0.007 0.800", "In 4.151 4.169 0.799", "In 4.151 -0.007 0.749", "In -0.025 4.169 0.750", "P 2.075 0.012 2.247", "P 6.252 4.189 2.247", "P 6.228 -0.027 2.247", "P 2.051 4.149 2.247", "In 2.063 2.081 3.739", "In 6.240 6.257 3.738", "In 2.063 6.257 3.699", "In 6.239 2.081 3.700", "P 4.161 2.083 5.191", "P -0.016 6.259 5.189", "P 4.142 6.254 5.190", "P -0.035 2.077 5.190", "In -0.026 -0.009 6.662", "In 4.151 4.169 6.663", "In 4.151 -0.009 6.658", "In -0.026 4.169 6.657", "P 2.063 -0.008 8.132", "P 6.241 4.171 8.132", "P 6.239 -0.012 8.132", "P 2.061 4.167 8.132", "In 2.062 2.079 9.601", "In 6.241 6.256 9.606", "In 2.061 6.256 9.601", "In 6.240 2.079 9.597", "P 4.152 2.079 11.069", "P -0.025 6.256 11.080", "P 4.150 6.255 11.073", "P -0.027 2.078 11.071", "In -0.026 -0.006 12.546", "In 4.151 4.165 12.540", "In 4.151 -0.008 12.540", "In -0.026 4.163 12.546", "P 2.066 -0.004 14.017", "P 6.236 4.161 14.017", "P 6.236 -0.004 14.017", "P 2.065 4.160 14.017", "In 2.065 2.078 15.496", "In 6.229 6.255 15.473", "In 2.072 6.254 15.473", "In 6.237 2.078 15.495", "P 4.151 2.077 16.987", "P -0.026 6.254 16.934", "P 4.151 6.255 16.962", "P -0.026 2.079 16.971", "In -0.026 -0.029 18.416", "In 4.151 4.175 18.445", "In 4.150 -0.019 18.448", "In -0.027 4.185 18.421", "P 2.048 -0.052 19.919", "P 6.248 4.208 19.921", "P 6.252 -0.051 19.919", "P 2.052 4.209 19.919", "In 1.840 2.079 21.259", "In 6.255 6.256 21.458", "In 2.052 6.255 21.460", "In 6.460 2.078 21.264", "Te 4.147 2.062 22.967", "P -0.026 6.245 22.959", "P 4.155 6.272 22.935", "P -0.024 2.090 22.978", "In -0.023 -0.020 24.436", "In 4.152 4.397 24.635", "In 4.153 -0.248 24.695", "In -0.024 4.179 24.480", "P 1.998 -0.032 26.003", "P 6.262 4.169 25.998", "P 6.306 -0.005 26.000", "P 2.042 4.197 26.001", "In 2.052 2.083 27.446", "In 6.259 6.258 27.474", "In 2.047 6.258 27.531", "In 6.258 2.082 27.499", "As 4.130 1.970 29.035", "As -0.051 6.149 29.093", "As 4.179 6.373 29.058", "As 0.004 2.199 29.069", "In -0.023 0.006 30.509", "In 4.154 4.167 30.484", "Al 4.153 -0.001 30.528", "Al -0.022 4.166 30.553", "As 2.150 -0.112 31.973", "As 6.315 4.058 31.974", "As 6.156 0.111 31.973", "As 1.993 4.282 31.974", "In 2.067 2.085 33.417", "In 6.235 6.261 33.409", "Al 2.069 6.262 33.452", "Al 6.239 2.084 33.458", "As 4.232 1.994 34.898", "As 0.054 6.169 34.885", "As 4.073 6.355 34.896", "As -0.103 2.176 34.894", "In -0.024 -0.007 36.350", "In 4.153 4.175 36.354", "Al 4.153 -0.003 36.359", "Al -0.024 4.174 36.353", "As 2.151 -0.096 37.813", "As 6.331 4.083 37.812", "As 6.154 0.088 37.813", "As 1.975 4.266 37.812", "In 2.063 2.085 39.270", "In 6.242 6.262 39.271", "Al 2.064 6.262 39.275", "Al 6.242 2.085 39.274", "As 4.241 1.995 40.730", "As 0.065 6.172 40.732", "As 4.064 6.350 40.731", "As -0.113 2.174 40.732", "In -0.024 -0.003 42.192", "In 4.152 4.172 42.191", "Al 4.153 -0.004 42.190", "Al -0.024 4.173 42.192", "As 2.154 -0.093 43.650", "As 6.330 4.083 43.650", "As 6.151 0.085 43.650", "As 1.975 4.262 43.650", "In 2.064 2.084 45.110", "In 6.241 6.261 45.110", "Al 2.064 6.261 45.109", "Al 6.240 2.084 45.110", "As 4.242 1.995 46.569", "As 0.065 6.172 46.569", "As 4.063 6.348 46.569", "As -0.114 2.171 46.569", "In -0.025 -0.005 48.031", "In 4.152 4.172 48.031", "Al 4.152 -0.005 48.026", "Al -0.025 4.172 48.026", "As 2.155 -0.093 49.488", "As 6.332 4.083 49.488", "As 6.149 0.083 49.488", "As 1.972 4.259 49.488", "In 2.063 2.083 50.949", "In 6.240 6.260 50.950", "Al 2.064 6.259 50.944", "Al 6.240 2.083 50.944", "As 4.243 2.004 52.406", "As 0.067 6.180 52.406", "As 4.060 6.338 52.406", "As -0.117 2.161 52.406", "In -0.025 -0.006 53.888", "In 4.152 4.171 53.888", "Al 4.151 -0.006 53.846", "Al -0.025 4.171 53.846", "As 2.174 -0.085 55.325", "As 6.351 4.092 55.325", "As 6.129 0.072 55.325", "As 1.952 4.248 55.325", "In 2.063 2.082 56.806", "In 6.240 6.259 56.806", "Al 2.063 6.258 56.762", "Al 6.240 2.082 56.762", "As 4.264 2.106 58.231", "As 0.087 6.283 58.232", "As 4.039 6.234 58.231", "As -0.138 2.057 58.231"]}, "run_times": ["r²SCAN relaxation in our DFT code, 19 runs (160 atoms): 196 to 691 s each on 16 vCPUs (AMD EPYC).", "search of the dopant's sites with the learned potential PET-MAD (160 atoms): 101 s on 16 vCPUs (Intel Xeon).", "r²SCAN single point in our DFT code, 12 runs (2 to 160 atoms): 6 to 114 s each on 16 vCPUs (AMD EPYC).", "r²SCAN single point in our DFT code, 13 runs (160 atoms): 190 to 510 s each on 32 vCPUs (AMD EPYC).", "HSE06 single point in our DFT code, 10 runs (160 atoms): 152 to 238 s each on 32 vCPUs (AMD EPYC).", "HSE06 single point in our DFT code, 2 runs (2 atoms): 7 to 9 s each on 16 vCPUs (AMD EPYC).", "r²SCAN relaxation in our DFT code, 4 runs (320 atoms): 171 to 547 s each on 32 vCPUs (AMD EPYC).", "r²SCAN single point in our DFT code, 4 runs (320 atoms): 404 to 1,299 s each on 60 vCPUs (AMD EPYC, Intel Xeon).", "r²SCAN band edges of a bulk crystal in our DFT code, 4 runs (2 to 8 atoms): 5 to 17 s each on 16 vCPUs (AMD EPYC).", "HSE06 band edges of a bulk crystal in our DFT code, 2 runs (2 to 8 atoms): 9 to 32 s each on 16 vCPUs (AMD EPYC)."]}